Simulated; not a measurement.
{"formula": "Zr2AlSi", "space_group": "Amm2", "property": "electric field gradients and quadrupole couplings", "method": {"name": "r²SCAN", "program": "dft", "known_error": "In our tests on 74 crystals, 83 quadrupole couplings of various elements lay typically 10% from the measured ones, and within 25% four times in five, though small ones can be far off."}, "notes": ["The gradients are for atoms at rest. Vzz is the tensor's principal value of largest size. A coupling is the size of eQVzz/h, for the isotope's tabulated quadrupole moment Q (Stone, IAEA, INDC(NDS)-0833, 2021). A site's number counts its element's sites in the structure's order."], "caution": "Some of these results are doubtful; see the notes after them.", "structure": {"cell": {"a": 3.846, "b": 3.835, "c": 10.187}, "sites": [["Zr", "2a", 0, 0, 0], ["Zr", "2b", 0.5, 0, 0.2903], ["Al", "2a", 0, 0, 0.7229], ["Si", "2b", 0.5, 0, 0.5666]], "relaxed_in": "r²SCAN", "starting_structure": "a calculated one from the Materials Project"}, "values": {"sites": {"Zr1": {"Vzz_1e21_V_per_m2": -4.01, "asymmetry": 0.08, "isotope": "91Zr", "quadrupole_coupling_size_MHz": 17.1, "highest_NQR_line_MHz": 5.11}, "Zr2": {"Vzz_1e21_V_per_m2": -1.04, "asymmetry": 0.2, "isotope": "91Zr", "quadrupole_coupling_size_MHz": 4.42, "highest_NQR_line_MHz": 1.32}, "Al": {"Vzz_1e21_V_per_m2": 0.87, "asymmetry": 0.41, "Vzz_axis": "along a", "isotope": "27Al", "quadrupole_coupling_size_MHz": 3.08, "highest_NQR_line_MHz": 0.896}, "Si": {"Vzz_1e21_V_per_m2": -0.64, "asymmetry": 0.1}}}, "ground_state": {"method": "r²SCAN", "program": "dft", "energy_above_hull_meV_per_atom": 25, "magnetic_order": "none"}, "notes_on_the_results": {"notes": ["By Löwdin's projections, Al's p orbital along the axis of Vzz holds 0.74 electrons, and the two across it 0.86 each on average. These counts move charge from anions to cations, so they compare only between sites with like neighbours, and to about 0.03 electron. In our tests an imbalance of under 0.2 electron followed the gradient poorly.", "At Zr1, Zr2 and Si, a coarser mesh of k-points may change the gradient by up to a quarter, or by 0.04 × 10²¹ V/m² where it is small."]}, "run_times": {"this_property": ["r²SCAN single point with electric field gradients, 2 runs (4 atoms): 10 s (5,400 k-points) and 25 s (13,440 k-points) on 16 vCPUs (AMD EPYC).", "r²SCAN single point (4 atoms, 2,880 k-points): 31 s on 4 vCPUs (AMD EPYC).", "Together these used 11 vCPU-minutes."]}}